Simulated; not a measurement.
{"formula": "Li2MnI4", "space_group": "I-42m", "property": "band gap", "method": {"name": "HSE06, without phonons or spin–orbit coupling, but for the values that name the coupling", "program": "dft"}, "notes": ["Whether the gap is direct is judged in the zone of the magnetic cell, which is twice as large as the crystal's primitive cell and folds its bands.", "Excitations within a partly filled d shell can absorb light far below this gap.", "That is with the moments along c, and is only an estimate, since a magnet's band edges may be other states in the two methods.", "The remaining notes are on the crystal's structure and ground state.", "r²SCAN+U+rVV10 can choose the wrong magnetic order, or give one to a crystal that really has none."], "caution": "The crystal's structure or ground state is in some doubt; see the notes after the results.", "values": {"band_gap_eV": 4.49, "gap_type": "indirect, but nearly direct", "least_direct_gap_eV": 4.5, "band_gap_with_spin_orbit_eV": 4.27, "sizes_of_the_largest_moments_within_atomic_spheres_μB": {"Mn": 4.52}}, "structure": {"cell": {"a": 6.868, "c": 10.464}, "sites": [["Li", "4c", 0, 0.5, 0], ["Mn", "2a", 0, 0, 0], ["I", "8i", 0.2416, 0.2416, 0.132]], "relaxed_in": "r²SCAN+U+rVV10 (U = 1.7 eV on Mn)", "starting_structure": "a calculated one from the Alexandria database"}, "ground_state": {"method": "r²SCAN+U+rVV10", "program": "dft", "energy_above_hull_meV_per_atom": 53, "band_gap_eV": 3.83, "band_gap_with_spin_orbit_eV": 3.61, "magnetic_order": "antiferromagnetic"}, "notes_on_the_results": {"notes": ["The gap with spin–orbit coupling is HSE06's, less the 0.22 eV that the coupling takes from the gap in r²SCAN+U+rVV10 on this structure.", "The remaining notes are on the crystal's structure and ground state.", "The crystal's relaxation moved far from the starting structure.", "Another structure of this formula, one built by analogy in space group Cmmm, lies 52 meV per atom below the crystal."], "on_the_method": {"known_error": "We have no test on such salts of divalent manganese, and in our tests on ten ionic halides without moments, to which it gave 4 to 6 eV, HSE06 was 1.1 to 2.6 eV narrower than the measured band gap."}}, "run_times": {"this_property": ["HSE06 single point with band energies (14 atoms, 18 k-points, bands at 8 k-points, spin-polarised): 75 s on 16 vCPUs (AMD EPYC)."]}}